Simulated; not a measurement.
{"formula": "ZrW2O8", "space_group": "C2/m", "property": "refractive index and optical absorption", "method": {"name": "r²SCAN+rVV10 by independent particles, moved to HSE06's gap, without excitons, local fields, phonons or spin–orbit coupling", "program": "dft", "known_error": "In our tests on 54 crystals with direct gaps over 1.2 eV, it missed the refractive index measured below the gap by 3% on average, while Abbe numbers were about a quarter too high, and absorption near the edge was often only half the measured."}, "notes": ["If p, d or f levels of W form a band edge, spin–orbit coupling mixes them, which can brighten a weak or forbidden transition, though not one that parity forbids, and can shrink the spread between polarisations.", "The onsets share the error of HSE06's gap. In our tests on 35 oxides of early transition metals to which it gave over 4 eV, HSE06's gap was always wider than the measured one, mostly an edge of absorption, by 1.0 eV on average.", "The remaining notes are on the crystal's structure and ground state.", "In a wide-gap oxide of Ti, V, Nb, Ta, Mo or W, the gap in r²SCAN+rVV10 is typically 0 to 15% below the measured edge of absorption, by our tests."], "caution": "Some of these results are doubtful; see the notes after them.", "structure": {"cell": {"a": 9.523, "b": 6.073, "c": 5.46, "beta": 95.55}, "sites": [["Zr", "2a", 0, 0, 0], ["W", "4i", 0.3552, 0, 0.3163], ["O", "4i", 0.1661, 0, 0.2845], ["O", "4i", 0.3981, 0, 0.6372], ["O", "8j", 0.1081, 0.2425, 0.8289]], "relaxed_in": "r²SCAN+rVV10", "starting_structure": "a guess, made by putting other elements into another crystal's structure, and relaxing or resizing it with learned potentials"}, "values": {"refractive_index_at_long_wavelengths": 2.04, "electronic_permittivity": 4.18, "refractive_index_at_589_nm": 2.1, "refractive_index_at_589_nm_by_polarisation": {"at 40° from c": 2.04, "along b": 2.11, "at 46° from a": 2.14}, "birefringence_at_long_wavelengths": 0.091, "birefringence_at_589_nm": 0.098, "abbe_number": 28, "onset_of_direct_absorption_at_1_per_μm_eV": 4.94, "onset_above_band_gap_eV": 0.16, "onset_of_direct_absorption_at_10_per_μm_eV": 5.19, "direct_absorption_at_589_nm_per_μm": 0, "efficiency_of_an_ideal_solar_cell_0.5_μm_thick_by_direct_absorption_percent": 0.0}, "ground_state": {"method": "r²SCAN+rVV10", "program": "dft", "energy_above_hull_meV_per_atom": 63, "magnetic_order": "none"}, "notes_on_the_results": {"notes": ["Every transition is moved up by 1.01 eV, which makes the least direct gap 4.90 eV, as in HSE06. The band gap in HSE06 is 4.78 eV, and without phonons nothing is absorbed between the two.", "The transition across r²SCAN+rVV10's least direct gap, at Γ, is weak: its Kane energy 2|p|²/m is 0.44 eV, as a mean over polarisations. The first transition at that point whose mean Kane energy is 1 eV or more lies 0.04 eV higher.", "Some polarisation reaches 1 per μm at 4.91 eV, and at 5.09 eV all of them do, a spread of 0.18 eV. The first polarisation lies along b and the last at 10° from a, 90° apart.", "Up to 12 eV, the mean ε₂, smoothed by 0.1 eV, has peaks of 6.6 at 6.5 eV and 4.5 at 9.1 eV.", "Spin–orbit coupling, which is left out, narrows the least direct gap by 0.06 eV, and may move the onsets by as much.", "The remaining notes are on the crystal's structure and ground state.", "The crystal's relaxation moved far from the starting structure.", "The crystal's strongest bonds, judged by their lengths, formed layers before its relaxation, and now form a three-dimensional network."]}, "run_times": {"this_property": ["HSE06 single point with band energies (11 atoms, 36 k-points, bands at 4 k-points): 10 s on 16 vCPUs (AMD EPYC).", "r²SCAN+rVV10 single point with independent-particle optics (11 atoms, 5×5×5 k-mesh, 93 bands, k·p interpolation between the k-points): 50 s on 4 vCPUs (AMD EPYC).", "r²SCAN+rVV10 single point with independent-particle optics (11 atoms, 5×5×5 k-mesh, 1 k-point for the optics, 35 empty bands): 25 s on 4 vCPUs (AMD EPYC).", "Together these used 7.7 vCPU-minutes."]}}